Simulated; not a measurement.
{"formula": "Cs3TmY2Te6", "space_group": "C2/m", "property": "refractive index and optical absorption", "method": {"name": "r²SCAN+rVV10 by independent particles, moved to HSE06's gap, without excitons, local fields, phonons or spin–orbit coupling", "program": "our DFT code", "known_error": "We have no test with 4f electrons held in the core, and in our tests on 54 other crystals with direct gaps over 1.2 eV, it missed the refractive index measured below the gap by 3% on average."}, "notes": ["If p, d or f levels of Te form a band edge, spin–orbit coupling mixes them, which can brighten a weak or forbidden transition, though not one that parity forbids. The 4f electrons of Tm are held in the core, so every transition from or to them is missing, and the real crystal can absorb light below these onsets.", "The onsets share the error of HSE06's gap. In our tests on six semiconductors with 4f electrons in the core, HSE06's gap was narrower than the measured one, mostly an edge of absorption, by 0.35 eV on average and by up to 0.6.", "Coordinates of k are in the reciprocal axes of the conventional cell.", "The remaining notes are on the crystal's structure and ground state.", "Tm is calculated as trivalent, with its 4f electrons held in the core, so their moment and levels are left out. Its PAW file is pslibrary's, regenerated with an added f projector that was set by agreement with VASP.", "Tm's empty 4f level may really lie below the conduction band, and narrow the gap.", "The gap in r²SCAN+rVV10 is typically 20 to 30% too narrow, by our tests.", "With spin–orbit coupling a gap in r²SCAN+rVV10 is usually too narrow, so it needn't be nearer the real one than the gap without.", "The ground state's values with spin–orbit coupling are our DFT code's without it, plus the changes that VASP finds in r²SCAN, since our DFT code can't add it with our PAW files that hold 4f electrons in the core."], "caution": "Some of these results are doubtful; see the notes after them.", "values": {"refractive_index_at_long_wavelengths": 2.45, "electronic_permittivity": 6.02, "refractive_index_at_589_nm": 2.72, "refractive_index_at_589_nm_by_polarisation": {"perpendicular to the ab plane": 2.6, "along a": 2.78, "along b": 2.78}, "birefringence_at_long_wavelengths": 0.097, "birefringence_at_589_nm": 0.179, "abbe_number": null, "onset_of_direct_absorption_at_1_per_μm_eV": 2.87, "onset_above_band_gap_eV": 0.93, "onset_of_direct_absorption_at_10_per_μm_eV": 2.96, "direct_absorption_at_589_nm_per_μm": 0, "efficiency_of_an_ideal_solar_cell_0.5_μm_thick_by_direct_absorption_percent": 4.0}, "structure": {"cell": {"a": 7.766, "b": 13.451, "c": 9.221, "beta": 106.3}, "sites": [["Cs", "2a", 0, 0, 0], ["Cs", "4g", 0, 0.3319, 0], ["Tm", "2d", 0, 0.5, 0.5], ["Y", "4h", 0, 0.1665, 0.5], ["Te", "4i", 0.2341, 0, 0.6911], ["Te", "8j", 0.2283, 0.3351, 0.6904]], "relaxed_in": "r²SCAN+rVV10", "starting_structure": "a calculated one from the Alexandria database"}, "ground_state": {"method": "r²SCAN+rVV10", "program": "our DFT code", "energy_above_hull_meV_per_atom": 2, "magnetic_order_without_4f_moments": "none"}, "notes_on_the_results": {"notes": ["Every transition is moved up by 0.43 eV, which makes the least direct gap 2.59 eV, as in HSE06. The band gap in HSE06 is 1.94 eV, and without phonons nothing is absorbed between the two.", "The transition across r²SCAN+rVV10's least direct gap, at a point near k = (0.51, 0.29, −0.46), is forbidden or nearly so: its Kane energy 2|p|²/m is under 0.01 eV. The first transition at that point whose mean Kane energy is 1 eV or more lies 0.41 eV higher.", "The polarisations' onsets lie close together: their spread, from where one reaches 1 per μm to where all do, is 0.01 eV.", "Up to 10 eV, the mean ε₂, smoothed by 0.1 eV, has peaks of 9.5 at 3.3 eV, 8.7 at 5.3 eV and 7.9 at 6.2 eV.", "The mean index rises by 0.3121 from 656 to 486 nm, for an Abbe number of 5.5, which doesn't count, since the crystal absorbs at or near those wavelengths.", "Sunlight (AM1.5G) offers 16.0 mA/cm² above the band gap of 1.94 eV, of which a film 500 nm thick on a mirror, with no reflection at its front, absorbs 2.7 by direct transitions. With only the radiative loss of a perfect absorber with that gap, a film's efficiency would be 4.0%. With so indirect a gap a real film also absorbs with a phonon's help, as silicon does, and could be far more efficient.", "Spin–orbit coupling, which is left out, narrows the least direct gap by an estimated 0.14 eV, and may move the onsets by as much.", "The remaining notes are on the crystal's structure and ground state.", "The ground state's band edges weren't searched for again with spin–orbit coupling, so its gap with that may be too wide."]}, "run_times": {"this_property": ["Our DFT code, HSE06 single point with band energies (12 atoms, 3×3×3 k-mesh, bands at 8 k-points): 5.7 min on 16 vCPUs (Intel Xeon).", "Our DFT code, r²SCAN+rVV10 single point with independent-particle optics (12 atoms, 40 k-points, 20-point k-mesh for the optics, 171 bands, k·p interpolation between the k-points): 3.0 min on 4 vCPUs (Intel Xeon).", "Our DFT code, r²SCAN+rVV10 single point with independent-particle optics (12 atoms, 40 k-points, 1 k-point for the optics, 41 empty bands): 64 s on 4 vCPUs (Intel Xeon).", "Together these used 1.8 vCPU-hours."]}}